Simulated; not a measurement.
{"formula": "Ni7Ge3", "space_group": "C2/m", "property": "orbital make-up of the electronic states", "method": {"name": "r²SCAN, with Löwdin's projections of the states", "program": "our DFT code", "known_error": "In our tests on 61 crystals, our DFT code and VASP agreed within 0.05 eV on a centre and 1 point on a share nine times in ten, but another choice of orbitals often changes a share by 10 to 60% of itself, and typically moves a centre by 0.1 eV, or by 0.3 for an early metal's d and 0.7 for a metal's p."}, "notes": ["Our DFT code projects the states on free atoms' orbitals, made orthogonal by Löwdin's method, and our own script averages over energy, so counts and shares are approximate.", "A shell's centre is the mean energy of the middle 80% of its filled states, over all its element's atoms, and its marks are the means around their 10% and 90% points. Its count includes its share of the bonds, so a formally empty shell has one too.", "Energies are from the Fermi level, and states are counted down to −12 eV, or −17 for Ge 4s and Ge 4p. A shell may have gaps between its marks, so its centre is a mean and needn't be a level. Weight in a distant band can pull a mark far out, and the centre too.", "Densities of states are of both spins, and are converged to about 5%, except beside narrow peaks and in dips. Those at the Fermi level are averaged over about 0.1 eV, so beside a steep edge they take in its tail.", "The rest of the states lies in shells that aren't named, such as most elements' outer s, or in no orbital, as between the atoms. Most metals' empty p shells aren't projected on, so their neighbours' counts and shares take in part of that weight."], "structure": {"cell": {"a": 12.743, "b": 3.645, "c": 5.02, "beta": 103.56}, "sites": [["Ni", "2a", 0, 0, 0], ["Ni", "4i", 0.2036, 0, 0.6314], ["Ni", "4i", 0.3859, 0, 0.1515], ["Ni", "4i", 0.4113, 0, 0.6679], ["Ge", "2c", 0, 0, 0.5], ["Ge", "4i", 0.191, 0, 0.1514]], "relaxed_in": "r²SCAN", "starting_structure": "a calculated one from the Alexandria database"}, "values": {"filled_shells": {"Ni 3d": {"electrons_per_atom": 8.9, "centre_eV": -2.16, "lower_mark_eV": -4.1, "upper_mark_eV": -0.8}, "Ge 4s": {"electrons_per_atom": 1.5, "centre_eV": -10.06, "lower_mark_eV": -12.2, "upper_mark_eV": -4.5}, "Ge 4p": {"electrons_per_atom": 3.1, "centre_eV": -4.99, "lower_mark_eV": -7.9, "upper_mark_eV": -2.1}}, "states_at_the_fermi_level_per_eV_per_atom": 0.49, "mean_states_per_eV_per_atom_in_ranges_from_the_fermi_level": {"−1.5 to 0 eV": 1.42, "−0.3 to 0 eV": 0.46, "0 to 0.3 eV": 0.6, "0 to 1.5 eV": 0.42}, "shares_at_the_fermi_level_percent": {"Ni 3d": 76, "Ge 4p": 16, "Ge 4s": 2, "the rest": 6}, "states_at_the_fermi_level_per_eV_per_atom_of_its_element": {"Ni 3d": 0.53, "Ge 4s": 0.04, "Ge 4p": 0.26}}, "ground_state": {"method": "r²SCAN", "program": "our DFT code", "energy_above_hull_meV_per_atom": 38, "magnetic_order": "none"}, "notes_on_the_results": {"notes": ["Within 1.5 eV of the Fermi level the density of states, per eV and atom and averaged over about 0.1 eV, is highest (2.84) at the lower end of that range. Within 1.5 eV of the Fermi level it is lowest (0.29) at +1.40 eV."]}, "run_times": {"this_property": ["Our DFT code, r²SCAN single point with density of states (10 atoms, 700 k-points, 5,054-point k-mesh for the density of states): 88 s on 16 vCPUs (AMD EPYC)."]}}